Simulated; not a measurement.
{"formula": "CsTlTe2", "space_group": "I4/mcm", "property": "effective masses", "method": {"name": "r²SCAN+rVV10 without spin–orbit coupling or phonons, as the bare bands' conductivity masses, averaged over each edge's carriers at 300 K", "program": "The DFT code and BoltzTraP2 26.3.1", "known_error": "Without spin–orbit coupling, masses in compounds of Tl, Pb, Bi, Po or At can be far off, and in our tests on two lead chalcogenides were about four times the measured ones or more."}, "notes": ["A carrier's mass is the harmonic mean over directions.", "The distance to the next band is the least at one k-point, among the states within 0.1 eV of the edge.", "Spin–orbit coupling on its heavy atoms can change the masses markedly.", "Spin–orbit coupling splits a degenerate valence top, and can make the holes' density-of-states mass lighter.", "Coordinates of k are in the reciprocal axes of the conventional cell.", "The remaining notes are on the crystal's structure and ground state.", "Without spin–orbit coupling, a narrow gap in r²SCAN+rVV10 of a compound of Sb, Te, Hg or Tl can be too wide as well as too narrow.", "With spin–orbit coupling a gap in r²SCAN+rVV10 is usually too narrow, so it needn't be nearer the real one than the gap without."], "values": {"electron_mass_mₑ": 0.28, "electron_masses_by_direction_mₑ": {"in the ab plane": 0.29, "along c": 0.27}, "electron_density_of_states_mass_mₑ": 0.27, "effective_density_of_conduction_states_at_300_K_per_cm3": 3.5e+18, "conduction_bottom_at": "zone-boundary point k = (1, 0, 0)", "distance_to_the_next_conduction_band_eV": 1.4, "hole_mass_mₑ": 0.97, "hole_masses_by_direction_mₑ": {"in the ab plane": 0.98, "along c": 0.96}, "hole_density_of_states_mass_mₑ": 1.7, "effective_density_of_valence_states_at_300_K_per_cm3": 5.8e+19, "valence_top_at": "Γ", "distance_to_the_next_valence_band_eV": 0.0}, "structure": {"cell": {"a": 9.092, "c": 7.629}, "sites": [["Cs", "4a", 0, 0, 0.25], ["Tl", "4b", 0, 0.5, 0.25], ["Te", "8h", 0.1698, 0.6698, 0]], "relaxed_in": "r²SCAN+rVV10", "starting_structure": "a calculated one from the Open Quantum Materials Database"}, "ground_state": {"method": "r²SCAN+rVV10", "program": "dft", "energy_above_hull_meV_per_atom": 11, "magnetic_order": "none"}, "notes_on_the_results": {"notes": ["Two bands meet at the valence top, to within 5 meV."]}, "run_times": {"this_property": ["r²SCAN+rVV10 single point with band energies (8 atoms, 72 k-points, bands at 27 k-points): 13 s on 4 vCPUs (Intel Xeon).", "r²SCAN+rVV10 single point with band energies, 5 runs (8 atoms, 72 k-points): from 6 s (bands at 90 k-points) to 23 s (bands at 248 k-points) on 16 vCPUs, summing to 72 s.", "BoltzTraP2, band interpolation and Boltzmann transport (8 atoms, 4 bands, 461 irreducible k-points): 10 s on 4 vCPUs (AMD EPYC).", "Together these used 21 vCPU-minutes."]}}